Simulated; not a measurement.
{"formula": "La3MnS6", "space_group": "Cmc2_1", "property": "dielectric response", "method": {"name": "PBEsol+U (U = 3.9 eV on Mn) perturbation theory, at 0 K", "program": "dft", "known_error": "In our tests of PBEsol on magnetic insulators, nearly all with a U, the electronic permittivity was typically 17% above the measured one (17 crystals, whose mean errors ran from 5 to 40%), and the static one typically 15% off, mostly too high, and at worst by about 43% (19, many measured at room temperature)."}, "notes": ["HSE06, or a U, can also open a gap in a crystal that is really a metal, and an insulator's response then doesn't apply to it.", "The remaining notes are on the crystal's structure and ground state.", "r²SCAN+rVV10 can give a metal moments that are too large, or that the real one lacks, and can choose the wrong order."], "caution": "The crystal's structure or ground state is in some doubt; see the notes after the results.", "values": {"static_permittivity": null, "electronic_permittivity": null, "ionic_permittivity": null, "refractive_index": null, "principal_refractive_indices": null, "birefringence": null, "reflectance_below_the_gap": null, "electronic_polarisability_Å3_per_formula_unit": null, "static_permittivity_tensor": null, "electronic_permittivity_tensor": null, "born_charges_e": null, "infrared_active_frequencies_cm-1": null, "permittivity_that_each_adds": null, "other_optical_frequencies_cm-1": null, "highest_polar_longitudinal_frequency_cm-1": null}, "structure": {"cell": {"a": 10.924, "b": 13.968, "c": 6.795}, "sites": [["La", "4a", 0, 0.1036, 0], ["La", "8b", 0.1828, 0.4001, 0.0635], ["Mn", "4a", 0, 0.3035, 0.6048], ["S", "4a", 0, 0.2802, 0.2676], ["S", "4a", 0, 0.4603, 0.7443], ["S", "8b", 0.1574, 0.2384, 0.7742], ["S", "8b", 0.1617, 0.0203, 0.2831]], "relaxed_in": "r²SCAN+rVV10", "starting_structure": "a calculated one from the Alexandria database"}, "ground_state": {"method": "r²SCAN+rVV10", "program": "dft", "energy_above_hull_meV_per_atom": 96, "magnetic_order": "ferromagnetic", "kind_of_order_is_decided_in_this_method": false}, "notes_on_the_results": {"notes": ["No permittivity is given. In r²SCAN+rVV10 the gap is under 0.3 eV, so the crystal was relaxed again in PBEsol+U, with a U of 3.9 eV on Mn. These results are for that crystal, and the structure that is given is the one from which it began. The new cell is 2.2% smaller. In PBEsol+U the crystal has no gap, so it screens a steady field completely.", "The crystal has no gap in r²SCAN+rVV10, and a separate run found one of 0.62 eV in HSE06.", "The remaining notes are on the crystal's structure and ground state.", "The magnetic order is undecided, since the lowest states are too close to rank with confidence.", "The ground state's bands, in r²SCAN+rVV10, touch or overlap only slightly, and that functional can close a real gap."]}, "run_times": {"this_property": ["r²SCAN+U+rVV10 single point, 4 runs (20 atoms, spin-polarised): from 31 s (16 k-points, light settings) to 48 s (24 k-points) on 4 vCPUs (Intel Xeon), summing to 2.7 min.", "r²SCAN+U+rVV10 single point (20 atoms, 192 k-points, spin-polarised): 64 s on 16 vCPUs (Intel Xeon).", "r²SCAN+U+rVV10 search for the lowest filling of the orbitals, 2 runs (20 atoms, 8 k-points, spin-polarised, light settings): 73 to 98 s each on 4 vCPUs (Intel Xeon).", "r²SCAN+U+rVV10 relaxation (20 atoms, 90 k-points, spin-polarised, 14 steps): 5.4 min on 16 vCPUs (Intel Xeon).", "PBEsol+U single point, 4 runs (20 atoms, spin-polarised): from 19 s (16 k-points, light settings) to 41 s (24 k-points) on 4 vCPUs (Intel Xeon), summing to 1.9 min.", "PBEsol+U single point (20 atoms, 192 k-points, spin-polarised): 60 s on 16 vCPUs (Intel Xeon).", "PBEsol+U search for the lowest filling of the orbitals, 2 runs (20 atoms, 8 k-points, spin-polarised, light settings): 25 to 26 s each on 4 vCPUs (Intel Xeon).", "PBEsol+U relaxation (20 atoms, 90 k-points, spin-polarised, 7 steps): 1.8 min on 16 vCPUs (Intel Xeon).", "PBEsol+U single point with band energies, 2 runs (20 atoms, 192 k-points, spin-polarised): 44 s (bands at 4 k-points) and 49 s (bands at 100 k-points) on 16 vCPUs.", "Together these used 3.4 vCPU-hours."]}}